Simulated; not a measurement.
{"formula": "Pd15Cu4Au", "space_group": "P4/mmm", "property": "optical response and colour of a metal", "method": {"name": "r²SCAN", "program": "dft", "known_error": "In our tests on 21 metals, its reflectance near 633 nm missed the measured one by 4 percentage points in the median, but by 19 to 28 in copper, TiN and AuAl₂, and in an earlier test by 38 in VN."}, "notes": ["The spectrum is that of independent particles, without local fields or spin–orbit coupling. The free electrons' damping isn't calculated, but taken as 0.1 eV. The transitions between bands are smeared by 0.1 eV, and their lifetimes, which would smooth peaks and dips, are left out.", "A reflectance is a flat surface's at normal incidence, and the colour is that of its mirror reflection in daylight. They and ε are means over polarisations. The film is free-standing and has that mean ε, and the sunlight is AM1.5G. The sphere is far smaller than the wavelength, and a value for a range is a mean over photon energy.", "r²SCAN puts the filled d bands of Cu too high, so any transitions from them begin too low, in a true metal by some tenths of an eV.", "The lowest plasmon is taken as the first energy at which ε₁ rises through zero with an ε₂ under 2, or under 5 if that zero is sharp."], "values": {"unscreened_plasma_energy_of_free_electrons_eV": 6.01, "least_unscreened_plasma_energy_over_polarisations_eV": 5.82, "polarisation_of_plasmon_and_onset": "none, as they are those of the mean ε", "lowest_plasmon_eV": null, "interband_onset_eV": null, "reflectance_percent": {"450 nm": 64, "550 nm": 67, "633 nm": 69, "650 nm": 69}, "permittivity_at_633_nm": {"ε1": -13, "ε2": 18}, "interband_ε2": {"0.5 eV": 67, "0.75 eV": 43, "1 eV": 34, "1.25 eV": 27, "1.5 eV": 24, "2 eV": 18, "3 eV": 9.4, "5 eV": 5.4}, "plasmonic_quality_−ε1/ε2_at_633_nm": 0.7, "colour_CIELAB": {"L*": 85, "a*": 1, "b*": 2, "C*": 3}, "sunlight_absorbed_by_an_opaque_piece_percent": 27, "daylight_through_a_10_nm_film_percent": 24, "width_of_hyperbolic_range_eV": 0.0, "absorption_of_a_small_sphere_in_water_um2_per_um3": {"400 to 700 nm": 17, "700 to 1350 nm": 3.5}, "mean_interband_ε2_from_800_to_2500_nm": 36}, "structure": {"cell": {"a": 3.871, "c": 19.24}, "sites": [["Pd", "1a", 0, 0, 0], ["Pd", "2e", 0, 0.5, 0.5], ["Pd", "2g", 0, 0, 0.2053], ["Pd", "2g", 0, 0, 0.4015], ["Pd", "4i", 0, 0.5, 0.1068], ["Pd", "4i", 0, 0.5, 0.3033], ["Cu", "2h", 0.5, 0.5, 0.2048], ["Cu", "2h", 0.5, 0.5, 0.4017], ["Au", "1c", 0.5, 0.5, 0]], "relaxed_in": "r²SCAN", "starting_structure": "a calculated one from the Alexandria database"}, "ground_state": {"method": "r²SCAN", "program": "dft", "energy_above_hull_meV_per_atom": 1, "magnetic_order": "none"}, "notes_on_the_results": {"notes": ["The free electrons' plasma energy is 6.01 eV (6.1 across c and 5.8 along c). The mean ε₁ first rises through zero at 7.55 eV, but with an ε₂ of 2.1 that is too damped to count as a plasmon. With such a loss a zero counts only if its width is under a fifth of its energy, and this one's width is 4.16 eV. The mean ε has no plasmon up to 24 eV.", "The mean ε₂ of the transitions between bands is already over 1 at 0.3 eV, the lowest energy that is looked at, so no onset is given.", "The absorption of a small sphere of it in water has no strong, clear peak between 0.5 and 5 eV, but rises to 92 μm² per μm³ by 5 eV. The sphere's plasmon needs ε₁ near −3.5 and a small ε₂."]}, "run_times": {"this_property": ["r²SCAN single point with independent-particle optics (20 atoms, 256 k-points, 128-point k-mesh for the optics, 349 bands, k·p interpolation between the k-points): 12 min on 4 vCPUs (Intel Xeon)."]}}